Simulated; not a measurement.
{"material": "Fd-3m ZnGa₂O₄(100) on Fm-3m Ag(100)", "what": "A dielectric film's permittivity, and the inverse capacitance of its ideal interface, calculated in r²SCAN+rVV10", "check_against_measurements": "The interface capacitance from this method failed its check against measurements, so it is only an ideal, abrupt interface's and shouldn't be taken for a real device's. On six measured capacitors it did worse than guessing, being about 60 m²/F too low for two of amorphous Al₂O₃, for which sapphire stood in, and from 7 too low to 9 too high for the others. The permittivities were far better than guessing, but also missed the bars that were set beforehand: the static one through a few crystals with soft modes, and the electronic one narrowly.", "cell": {"method": "Both lattices are from r²SCAN+rVV10 in VASP, and the electrode is strained to fit the film. This is the pair's smallest fit, whose faces needn't be those that would grow. The learned potential PET-MAD, with D3's dispersion, relaxed 32 placings and chose the endings and how the two lie. r²SCAN+rVV10 in our DFT code then relaxed the stack to 0.01 eV/Å, within any symmetry that it nearly had, and with the electrode's last 3 Å held where that potential left it. The DFT runs have no spin. It wasn't searched for unstable modes, and nothing tests whether the two would react.", "film": {"bulk_lattice_lengths_A": [8.322, 8.322, 8.322], "atoms": 77, "thickness_between_outer_atoms_A": 23.3, "plane_at_the_interface_before_relaxing": "1 Ga and 2 O"}, "electrode": {"bulk_lattice_lengths_A": [4.083, 4.083, 4.083], "atoms": 20, "thickness_between_outer_atoms_A": 7.9, "plane_at_the_interface_before_relaxing": "4 Ag", "strain_in_the_plane": "+1.9% and +1.9%"}, "shortest_distance_across": "2.21 Å, from the electrode's Ag to the film's O"}, "with_frozen_ions": {"method": "r²SCAN+rVV10, with electrons and then holes drawn in by a charged sheet over the film. The ions are frozen.", "program": "our DFT code", "no_value": "The gate changed the filling of the film's own levels by more than our limit, which is 2% of the added carriers, with both electrons and holes. That says nothing of a real stack's leakage, since this functional's gaps are too narrow and the levels may belong to the film's cut faces."}, "bulk_crystal": {"method": "The dielectric response of the film's bulk crystal in r²SCAN+rVV10, along the film's normal, at 0 K and in a fixed cell", "program": "our DFT code", "known_error": "Against measurements, the electronic value was 5% too high on average (41 crystals). The static one was a median of 5% off (43), but up to 60% too high where a mode is soft, and over three times too high in rutile.", "pressure_at_this_lattice_GPa": -1.0, "static_permittivity": 10.5, "electronic_permittivity": 3.87}, "structure": {"about": "As relaxed above. The first 77 atoms are the film's.", "cell_in_the_plane_A": [[5.885, 0.0], [0.0, 5.885]], "symbols": "O O Ga Zn O O Ga Ga O O Zn O O Ga Ga O O Zn O O Ga Ga O O Zn O O Ga Ga O O Zn O O Ga Ga O O Zn O O Ga Ga O O Zn O O Ga Ga O O Zn O O Ga Ga O O Zn O O Ga Ga O O Zn O O Ga Ga O O Zn Ga O O Ag Ag Ag Ag Ag Ag Ag Ag Ag Ag Ag Ag Ag Ag Ag Ag Ag Ag Ag Ag", "positions_A": "1.68 0.99 38.83; 4.76 5.64 38.87; 3.29 0.53 38.49; 6.26 0.08 37.82; 3.27 4.21 36.71; 3.40 1.63 36.75; 1.88 2.91 36.57; 4.75 3.03 36.51; 6.23 1.70 36.50; 0.40 4.28 36.58; 3.34 5.84 35.59; 4.94 3.00 34.58; 1.72 2.96 34.61; 0.42 4.46 34.56; 6.26 1.50 34.54; 1.73 0.04 34.46; 4.94 5.91 34.45; 3.32 2.97 33.47; 0.39 1.36 32.56; 0.40 4.59 32.56; 4.81 0.02 32.46; 1.86 0.03 32.46; 3.33 4.59 32.36; 3.34 1.36 32.37; 0.39 2.98 31.43; 2.00 0.03 30.48; 4.67 0.03 30.48; 3.34 1.50 30.39; 3.33 4.45 30.39; 4.67 2.97 30.30; 2.00 2.97 30.30; 0.39 0.03 29.35; 3.34 4.31 28.41; 3.34 1.64 28.41; 1.86 2.97 28.32; 4.81 2.97 28.32; 0.39 1.64 28.22; 0.39 4.31 28.22; 3.34 0.03 27.28; 4.95 2.97 26.33; 1.73 2.97 26.33; 0.40 4.44 26.24; 0.39 1.50 26.24; 1.73 0.03 26.15; 4.95 0.03 26.15; 3.34 2.97 25.20; 0.39 1.37 24.26; 0.40 4.58 24.26; 4.81 0.03 24.17; 1.87 0.03 24.17; 3.34 4.58 24.07; 3.34 1.37 24.08; 0.40 2.97 23.13; 2.01 0.03 22.19; 4.67 0.03 22.19; 3.34 1.50 22.09; 3.33 4.45 22.09; 4.67 2.98 22.00; 2.01 2.97 22.00; 0.40 0.04 21.09; 3.33 4.32 20.09; 3.34 1.63 20.09; 1.88 2.96 20.01; 4.80 2.98 20.03; 0.40 1.65 19.96; 0.43 4.30 19.99; 3.38 5.92 18.90; 4.97 3.01 18.03; 1.66 2.98 17.99; 6.28 4.49 18.06; 6.21 1.47 18.02; 1.72 0.06 17.73; 5.05 0.00 17.93; 3.33 3.01 16.85; 2.36 6.08 15.85; 3.01 4.39 15.60; 3.70 1.40 15.94; 4.32 4.41 6.00; 5.79 2.94 7.95; 4.31 4.40 9.92; 5.80 2.94 11.89; 4.41 4.40 13.85; 1.38 4.41 6.00; 2.85 2.94 7.95; 1.39 4.41 9.93; 2.84 2.93 11.91; 1.32 4.37 13.89; 4.32 1.47 6.00; 5.79 5.88 7.95; 4.32 1.46 9.93; 5.78 5.87 11.89; 4.37 1.51 13.84; 1.38 1.47 6.00; 2.85 5.88 7.95; 1.38 1.46 9.92; 2.85 5.88 11.91; 1.29 1.45 13.89"}, "run_times": ["structure search with the learned potential PET-MAD and D3 (97 atoms): 234 s on 16 vCPUs (Intel Xeon).", "r²SCAN+rVV10 relaxation of the stack in our DFT code (97 atoms): 595 s on 16 vCPUs (AMD EPYC).", "r²SCAN+rVV10 gating of the stack with frozen ions in our DFT code, 2 runs (97 atoms): 606 to 672 s each on 16 vCPUs (AMD EPYC).", "r²SCAN+rVV10 dielectric response of the bulk crystal in our DFT code (14 atoms): 44 s on 16 vCPUs (AMD EPYC)."]}